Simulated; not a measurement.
{"material": "amorphous SiO₂/largely crystalline HfO₂ with an oxide layer of Po", "family": "dipole layers between amorphous silica and largely crystalline hafnia", "design": {"dopant": "Po", "codopant": null, "share": 50}, "added_cations_1e14_per_cm2": {"Po": 7.26}, "method": "Learned potentials made this structure. NEP89 quenched the two films, and PET-MAD relaxed them, and then, with every mass set to 25 u, melted the middle of the stack at 5000 K, held it at 3200 K for 4.5 ps, cooled it to 1400 K in 9 ps and then to 100 K, and relaxed it. r²SCAN at 500 eV (PAW, Γ point, dipole correction) then relaxed it for up to 12 steps, towards 0.12 eV/Å. Atoms tagged 0 stayed where the potentials put them, and those tagged 2 moved as one body. The undoped stacks' and crystalline oxides' values were calculated beforehand in the DFT code, with the same PAW files. A threshold shift is the vacuum step of a blank, which is the same stack with a layer of HfO₂, less this stack's.", "check_against_measurements": "This method missed its check: for six elements, differences between mean shifts were 0.32 V off, where 0.25 was allowed and predicting no change gives 0.44. That supports a large change's direction, and not its size. The other quantities are unchecked. No measured shift was compared for Po.", "limits": "There is no silicon channel, gate metal or fixed charge, and the layer was put at the interface by hand. The potentials have no explicit long-range electrostatics. PET-MAD's energies favour large dipoles more than r²SCAN's do, so it probably exaggerates differences between layers. The slab's free faces can set its gap. The melt's height is fixed by an assumed volume for each oxide, which the added thickness mostly repeats.", "note": "This is one small glass. Its step scatters from glass to glass by 0.6 to 1.2 V, depending on the layer, so only the mean of many is a prediction. A state's shares are as the DFT code divides it among the atoms, and another division would give other shares.", "zero_of_the_shifts": "The blank only adds HfO₂ to HfO₂, which should shift nothing, yet its vacuum step lies 0.26 ± 0.05 V from that of the stack with no layer, for an unknown cause. So the zero of these shifts is unsure by about that much, and those from the blank were mostly more negative than the measured ones.", "threshold_shift_of_all_cells_V": {"mean": -0.785, "standard_error": 0.059, "cells": 126, "mean_from_the_stack_with_no_layer": -0.517}, "r2SCAN": {"vacuum_step_hafnia_less_silica_eV": -0.154, "slab_gap_eV": 1.352, "highest_filled_state_shares": {"Si": 0.01, "O": 0.35, "Hf": 0.02, "Po": 0.62}, "lowest_empty_state_shares": {"Si": 0.04, "O": 0.5, "Hf": 0.0, "Po": 0.46}, "threshold_shift_V": -1.319, "largest_force_left_eV_per_angstrom": 0.729, "dopants": {"Po": {"effective_coordination_number": 3.5, "oxygen_bond_angstrom": 2.103, "share_of_its_oxygens_on_Si": 0.54, "share_of_its_oxygens_on_Hf": 0.42}}, "Si_O_Si_bridges": 38, "oxygens_on_one_Si": 21, "O_O_bonds": 1}, "structure_from_the_learned_potentials": {"cell_angstrom": [10.5, 10.5, 30.0], "elements": "Si Si O O O O O Si O O Si O O O Si O O O Si O O Si Si O O O O Si O O O O Si O Si O Si O Si O O O O O Si O Si Si Si O O Si Si O O O O O O Si O O O O O Si O Si Si O Si O O O O Hf O Hf Hf Hf O O O O O O Hf Hf Hf O O O Hf Hf Hf O O O O O Hf O O O O Hf Hf O O Hf O Hf O O O Hf Hf O O O Hf Hf O O Hf O Hf Hf O Hf O Hf O O O O O O O O O O O O O Po O O Po Po O O Po Po O O Po O O O Po O O O O Po O O", "tags": "000111010100000011001001000110110001111011011111100000000101101100010110222122122112112112122112112122221111222212121212121111222122111111112222111111111111111111111111", "positions_angstrom": [[7.484, 8.54, 6.434], [7.099, 0.85, 6.423], [1.597, 6.34, 6.092], [6.102, 9.193, 12.179], [5.314, 3.621, 12.493], [8.133, 4.735, 13.068], [4.735, 9.194, 9.101], [2.705, 8.921, 12.132], [6.748, 2.186, 5.556], [0.187, 1.174, 11.498], [2.865, 2.581, 6.559], [6.34, 3.605, 7.667], [8.898, 7.745, 6.481], [1.711, 3.65, 6.122], [1.023, 4.974, 6.734], [5.766, 0.5, 7.323], [9.25, 7.284, 17.358], [9.504, 7.545, 13.515], [5.43, 6.338, 6.198], [4.28, 2.982, 5.919], [8.068, 0.606, 11.921], [6.027, 9.98, 8.573], [9.657, 0.68, 8.253], [3.546, 7.69, 12.829], [5.428, 6.012, 7.813], [2.886, 7.628, 8.049], [1.308, 4.886, 8.336], [4.183, 6.206, 12.912], [9.268, 6.335, 10.968], [9.919, 5.189, 6.542], [6.643, 0.128, 9.915], [7.276, 2.402, 16.311], [6.574, 5.019, 8.45], [10.076, 2.051, 9.047], [5.82, 3.424, 6.126], [1.693, 3.014, 10.387], [7.222, 9.93, 11.24], [0.166, 4.375, 13.729], [6.5, 1.502, 17.692], [6.456, 7.503, 5.768], [2.854, 7.89, 16.495], [9.793, 3.58, 11.288], [7.07, 8.876, 7.982], [7.184, 8.914, 14.943], [5.267, 4.409, 11.065], [6.52, 4.706, 10.057], [0.034, 8.763, 13.83], [0.63, 4.308, 15.312], [9.502, 0.923, 12.564], [3.097, 2.569, 8.159], [2.08, 8.963, 5.963], [1.762, 10.338, 6.793], [2.645, 7.499, 6.444], [8.332, 1.097, 7.443], [2.472, 10.2, 8.237], [7.482, 9.965, 5.623], [10.321, 6.966, 8.492], [9.834, 10.229, 13.581], [4.007, 6.961, 5.755], [9.44, 3.8, 12.867], [2.577, 8.762, 10.501], [2.395, 1.121, 6.038], [9.481, 9.979, 9.307], [2.679, 5.083, 8.819], [0.201, 0.15, 7.123], [9.241, 6.435, 7.371], [7.943, 5.784, 8.063], [0.175, 2.477, 10.486], [3.154, 8.936, 8.971], [3.511, 10.2, 12.698], [2.85, 3.543, 9.387], [5.884, 4.93, 5.47], [5.86, 4.327, 22.513], [5.862, 7.827, 22.507], [8.387, 0.834, 22.708], [1.683, 7.796, 20.124], [8.384, 7.832, 22.704], [4.603, 0.827, 24.091], [9.211, 3.38, 18.058], [9.853, 4.329, 24.102], [3.133, 7.824, 22.698], [4.612, 3.302, 20.066], [4.517, 4.914, 16.518], [0.613, 0.84, 22.509], [6.054, 0.773, 14.114], [2.017, 5.923, 20.874], [4.605, 4.325, 24.096], [1.475, 4.287, 19.708], [3.314, 2.64, 16.793], [5.893, 2.579, 24.47], [10.242, 7.597, 19.942], [0.609, 4.327, 22.52], [9.853, 7.83, 24.091], [8.811, 6.536, 19.245], [7.222, 7.782, 16.707], [3.454, 2.573, 24.525], [1.932, 9.709, 20.875], [7.265, 2.625, 20.91], [0.645, 9.582, 24.454], [4.425, 2.817, 14.952], [2.022, 9.578, 22.986], [0.611, 7.826, 22.509], [3.137, 0.83, 22.7], [3.454, 9.575, 24.512], [1.953, 6.521, 18.442], [0.898, 0.862, 20.228], [6.292, 4.398, 20.274], [7.328, 5.94, 16.023], [8.704, 6.085, 24.524], [9.857, 0.831, 24.094], [5.864, 0.837, 22.511], [2.018, 2.577, 22.999], [2.842, 0.734, 16.212], [5.893, 9.578, 24.458], [2.03, 2.537, 20.871], [7.269, 6.08, 22.996], [0.809, 7.446, 16.891], [8.385, 4.33, 22.716], [5.113, 5.878, 19.422], [3.455, 6.08, 24.522], [5.828, 7.772, 20.282], [7.272, 9.582, 22.994], [10.181, 4.97, 19.005], [5.411, 6.258, 13.976], [7.748, 0.74, 20.341], [7.678, 4.56, 18.787], [4.602, 7.824, 24.086], [2.017, 6.074, 22.998], [8.706, 9.581, 24.522], [3.946, 6.403, 17.794], [0.644, 6.082, 24.47], [7.269, 2.581, 23.001], [6.953, 9.475, 20.898], [3.966, 8.156, 19.553], [5.317, 7.635, 17.018], [4.76, 5.92, 11.418], [7.253, 6.19, 20.856], [7.215, 7.817, 18.803], [5.912, 0.717, 19.174], [2.773, 1.09, 18.841], [8.706, 2.58, 24.53], [5.893, 6.079, 24.463], [0.645, 2.577, 24.473], [3.134, 4.326, 22.713], [1.181, 8.74, 12.658], [5.165, 9.432, 13.999], [3.045, 5.126, 13.33], [7.968, 1.741, 18.506], [6.066, 4.582, 15.214], [3.296, 3.084, 13.357], [1.414, 9.16, 18.282], [10.03, 3.586, 16.263], [10.111, 8.134, 10.145], [7.772, 0.634, 15.245], [0.942, 5.782, 15.836], [9.191, 2.265, 13.445], [3.274, 9.703, 17.533], [6.707, 0.012, 16.914], [1.974, 3.345, 15.218], [5.107, 2.302, 17.508], [4.22, 1.387, 20.35], [4.196, 3.546, 10.24], [0.463, 8.698, 15.341], [9.588, 0.197, 20.125], [8.17, 8.602, 11.016], [7.957, 6.769, 12.438], [2.565, 3.934, 18.138], [0.18, 2.509, 19.1]]}, "structure_after_r2SCAN": {"cell_angstrom": [10.5, 10.5, 30.0], "elements": "Si Si O O O O O Si O O Si O O O Si O O O Si O O Si Si O O O O Si O O O O Si O Si O Si O Si O O O O O Si O Si Si Si O O Si Si O O O O O O Si O O O O O Si O Si Si O Si O O O O Hf O Hf Hf Hf O O O O O O Hf Hf Hf O O O Hf Hf Hf O O O O O Hf O O O O Hf Hf O O Hf O Hf O O O Hf Hf O O O Hf Hf O O Hf O Hf Hf O Hf O Hf O O O O O O O O O O O O O Po O O Po Po O O Po Po O O Po O O O Po O O O O Po O O", "tags": "000111010100000011001001000110110001111011011111100000000101101100010110222122122112112112122112112122221111222212121212121111222122111111112222111111111111111111111111", "positions_angstrom": [[7.484, 8.54, 6.434], [7.099, 0.85, 6.423], [1.597, 6.34, 6.092], [6.134, 9.483, 12.226], [5.544, 3.464, 12.443], [8.343, 4.973, 13.082], [4.735, 9.194, 9.101], [2.599, 8.816, 12.08], [6.748, 2.186, 5.556], [0.157, 1.254, 11.462], [2.865, 2.581, 6.559], [6.34, 3.605, 7.667], [8.898, 7.745, 6.481], [1.711, 3.65, 6.122], [1.023, 4.974, 6.734], [5.766, 0.5, 7.323], [9.578, 7.896, 17.332], [9.485, 7.733, 13.731], [5.43, 6.338, 6.198], [4.28, 2.982, 5.919], [8.042, 0.938, 11.852], [6.027, 9.98, 8.573], [9.657, 0.68, 8.253], [3.291, 7.492, 12.68], [5.428, 6.012, 7.813], [2.886, 7.628, 8.049], [1.308, 4.886, 8.336], [4.249, 6.187, 12.906], [9.254, 6.543, 11.062], [9.919, 5.189, 6.542], [6.688, 0.142, 9.873], [7.455, 3.394, 16.617], [6.574, 5.019, 8.45], [10.076, 2.051, 9.047], [5.82, 3.424, 6.126], [1.75, 2.978, 10.355], [7.27, 10.132, 11.29], [0.366, 4.694, 13.725], [6.694, 2.266, 17.755], [6.456, 7.503, 5.768], [3.138, 8.608, 16.433], [9.955, 3.762, 11.261], [7.07, 8.876, 7.982], [7.248, 9.57, 14.967], [5.408, 4.373, 11.099], [6.622, 4.639, 10.027], [0.029, 8.986, 13.785], [0.878, 4.756, 15.31], [9.473, 1.15, 12.558], [3.097, 2.569, 8.159], [2.08, 8.963, 5.963], [1.762, 10.338, 6.793], [2.645, 7.499, 6.444], [8.332, 1.097, 7.443], [2.472, 10.2, 8.237], [7.482, 9.965, 5.623], [10.321, 6.966, 8.492], [9.73, 10.392, 13.521], [4.007, 6.961, 5.755], [9.672, 4.046, 12.866], [2.496, 8.706, 10.436], [2.395, 1.121, 6.038], [9.458, 9.946, 9.254], [2.65, 5.07, 8.827], [0.201, 0.15, 7.123], [9.241, 6.435, 7.371], [7.943, 5.784, 8.063], [0.206, 2.55, 10.468], [3.154, 8.936, 8.971], [3.382, 10.075, 12.628], [2.915, 3.531, 9.414], [5.884, 4.93, 5.47], [6.233, 5.064, 22.532], [6.235, 8.565, 22.525], [8.76, 1.571, 22.726], [1.902, 8.524, 20.117], [8.758, 8.569, 22.723], [4.976, 1.564, 24.109], [9.374, 4.004, 18.068], [10.226, 5.067, 24.121], [3.506, 8.561, 22.716], [4.939, 3.987, 20.252], [4.893, 5.559, 16.818], [0.986, 1.577, 22.528], [5.21, 1.084, 14.17], [2.311, 6.666, 20.876], [4.978, 5.062, 24.114], [1.635, 4.965, 19.853], [3.419, 3.252, 17.013], [6.266, 3.316, 24.489], [10.49, 8.248, 19.991], [0.982, 5.065, 22.538], [10.226, 8.568, 24.11], [9.09, 7.194, 19.226], [7.535, 8.421, 16.647], [3.827, 3.31, 24.544], [2.283, 10.417, 20.886], [7.667, 3.368, 20.924], [1.018, 10.319, 24.472], [4.71, 3.421, 15.232], [2.395, 10.315, 23.005], [0.984, 8.563, 22.527], [3.51, 1.568, 22.718], [3.828, 10.312, 24.53], [2.265, 7.249, 18.409], [1.181, 1.571, 20.269], [6.59, 5.101, 20.337], [7.588, 6.651, 15.818], [9.077, 6.822, 24.542], [10.23, 1.568, 24.112], [6.237, 1.575, 22.53], [2.391, 3.315, 23.018], [2.864, 1.387, 16.307], [6.266, 10.316, 24.476], [2.32, 3.246, 20.915], [7.642, 6.817, 23.014], [1.106, 7.947, 16.802], [8.758, 5.068, 22.735], [5.421, 6.6, 19.543], [3.828, 6.817, 24.54], [6.194, 8.505, 20.3], [7.645, 10.319, 23.013], [10.422, 5.638, 18.982], [5.399, 6.455, 13.999], [8.094, 1.452, 20.363], [7.915, 5.267, 18.795], [4.975, 8.562, 24.104], [2.39, 6.812, 23.017], [9.079, 10.318, 24.541], [4.308, 7.167, 17.923], [1.017, 6.819, 24.488], [7.642, 3.318, 23.02], [7.305, 10.182, 20.914], [4.357, 8.888, 19.457], [5.62, 8.299, 16.957], [5.062, 5.922, 11.488], [7.608, 6.913, 20.872], [7.509, 8.491, 18.762], [6.206, 1.47, 19.305], [3.025, 1.791, 18.864], [9.079, 3.317, 24.548], [6.266, 6.816, 24.481], [1.018, 3.314, 24.491], [3.507, 5.064, 22.732], [0.992, 8.803, 12.458], [5.06, 9.666, 14.007], [3.275, 4.925, 13.124], [8.268, 2.271, 18.502], [6.367, 5.018, 15.51], [3.794, 2.921, 13.579], [1.649, 9.812, 18.308], [10.218, 4.181, 16.296], [10.146, 8.199, 10.175], [8.006, 1.057, 15.384], [1.207, 6.278, 15.757], [9.437, 2.519, 13.433], [3.486, 10.379, 17.538], [6.592, 0.872, 16.902], [2.182, 3.792, 15.38], [5.228, 3.002, 17.747], [4.517, 2.078, 20.366], [4.258, 3.631, 10.236], [0.763, 9.082, 15.168], [9.918, 0.808, 20.215], [8.318, 8.841, 11.213], [8.006, 6.966, 12.626], [2.709, 4.569, 18.307], [0.341, 3.19, 19.241]]}, "run_times": ["melt and quench of 2 cells with the learned potential PET-MAD, 64 runs (168 atoms): 2,073 to 5,626 s each on 4 vCPUs (AMD EPYC, Intel Xeon).", "r²SCAN relaxation, 128 runs (168 atoms): 518 to 2,267 s each on 16 vCPUs (AMD EPYC, Intel Xeon).", "HSE06 single point, 4 runs (168 atoms): 678 to 897 s each on 16 vCPUs (AMD EPYC)."]}